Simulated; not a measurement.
{"step": "RuCl2(CO)3* + Zn* → RuCl(CO)3* + ZnCl*", "face": "Ru(0001)", "about": "Part of a network of reactions for the thermal atomic layer deposition of Ru on itself. The slab was cut from the crystal at rev-vdW-DF2's lattice (a = 2.711, c = 4.276 Å), and is 6.4 Å thick, with its lowest 50% of atoms held. In rev-vdW-DF2's tests of this slab with Cl, CO and an adatom, a finer k-mesh than the energies' moved an energy of adsorption by up to 0.01 eV (0.5%), a wider cell (where the site was the same) by 0.01 eV (0.6%), and more held layers by 0.07 eV (3.3%), where the percentages are of those energies' mean size.", "method": "Plane-wave PAW DFT in our DFT code. rev-vdW-DF2 made the structures and vibrations, from starts that learned potentials proposed, and r²SCAN+rVV10, optB88-vdW and RPBE are single points on those structures. optB88-vdW is close kin to rev-vdW-DF2, so their agreement shows little, and RPBE has no dispersion, so it binds large fragments too weakly. A star marks what is adsorbed. Each fragment is alone in its cell on a clean face, where a film that grows is crowded and rough. Energies are electronic, with no zero-point energy unless they say so. The slab is Ru100, with its lowest 50 atoms held, in a cell of 1.59 nm² by 25 Å, with a dipole correction. Its k-mesh is 2×2 shifted for structures and 3×3 shifted for energies, which are extrapolated from a Gaussian smearing of 0.2 eV. Each energy had a search for lower electronic states. rev-vdW-DF2's also tested for a magnet, and the other methods have spin only where it found one. Wavenumbers are with the slab held still, so by the reduced mass the stretch of a bond to one of its atoms is too low, by up to about half where that atom is much the lighter. Reactants and products are each at their lowest found, and apart, from runs that aren't among those timed here. For a metal complex that any cycle doses, a whole silane, H2, O2, O3 and N2O, that is only among the forms in which it lands from the gas. Atoms count as bonded within 1.22 times the sum of their covalent radii plus 0.1 Å, and hollows of different stacking aren't told apart.", "search": "The learned potential PET-MAD began 18 scans and 40 guesses with the bonds half made, and refined the lowest, which it also tried at 24 other places. Another learned potential climbed from 32 copies of the lowest tops. DFT tried 3 of the lowest paths, and a lower one may exist. Moves between sites and conformers are taken to be faster than the step. One calculator jumped between all these structures, which is the likely cause of any warning on its trajectory's energy.", "known_errors": ["Against 15 barriers of small molecules on Ru, Rh, Ir and NiAl, derived from measurements (three are those of functionals that match molecular beams, one of them RPBE), the mean absolute error was 0.41 eV (46% of the mean size) in rev-vdW-DF2, 0.50 (55%) in r²SCAN+rVV10, 0.35 (39%) in optB88-vdW and 0.16 (18%) in RPBE. On average rev-vdW-DF2 put the 7 from the gas 0.56 eV (77%) too low, the 5 splittings on the surface 0.29 eV (31%) too low and the 3 recombinations 0.28 eV (22%) too high. In rev-vdW-DF2, 29 differences between them of over 0.2 eV (0.87 on average) were 58% off, and 86% had the right sign. So rev-vdW-DF2 missed our pass mark (0.2 eV and 25%, with differences under 50% off and 85% right in sign). RPBE met it. Trends between faces are barely tested. No measured case had a halogen, a precursor or a large ligand, or was on Mo or a silicide.", "In all 26 whole reactions that were checked against tabulated enthalpies (of metal halides, carbonyls and RuO₄), all four methods put the way from the gaseous precursor to the film too far uphill, by a mean 1.6 to 1.9 eV a molecule (47% to 57% of the mean size). Their spread doesn't show this error, and how it's shared among the steps is unknown.", "A random 162 steps were searched again on PET-MAD alone, about three times as hard and from another seed. In rev-vdW-DF2 its top was over 0.1 eV lower (about 14% of a typical barrier) in 24, and that much higher in 11. Only 10 of the lower ones were converged saddles that lead to the products, and those were at most 0.5 eV lower.", "As a test of the program alone, VASP made r²SCAN+rVV10 single points on the same structures for 1099 steps of smaller fragments without spin. Its barriers differed from our DFT code's by a mean 0.004 eV (0.6% of their mean size), and by at most 0.03."], "outcome": "On the lowest proposed path DFT couldn't converge this step's saddle, so the barrier is only an estimate, which may be too high or too low. The top is no stationary point: DFT relaxed it with its reacting coordinates held where PET-MAD's path was highest, and with springs on any other bond within the adsorbate that was about to part. ", "reaction_energy_eV": {"rev-vdW-DF2": -0.26, "r²SCAN+rVV10": -0.42, "optB88-vdW": -0.24, "RPBE": -0.52, "range": "0.28 eV, 78% of their mean size (0.18 eV without RPBE)", "signs": "agree"}, "in_rev-vdW-DF2": {"apart": {"RuCl2(CO)3*": "Ru to 3 Ru; C to 1 Ru (×2); Cl to 2 Ru (×2)", "Zn*": "Zn to 3 Ru", "RuCl(CO)3*": "Ru to 3 Ru; C to 1 Ru (×2); C to 3 Ru; Cl to 1 Ru", "ZnCl*": "Zn to 3 Ru"}, "at_the_top": {"bonds_to_the_slab_Å": {"Ru1–Ru(s)": [2.6, 2.77, 2.77], "C4–Ru(s)": [2.13], "C6–Ru(s)": [2.08], "Cl8–Ru(s)": [2.5, 2.83], "Cl9–Ru(s)": [2.46, 2.57], "Zn10–Ru(s)": [2.5, 2.66, 2.71]}, "own_bonds_Å": {"Ru1–C2": 1.93, "C2–O3": 1.15, "Ru1–C4": 1.97, "C4–O5": 1.19, "Ru1–C6": 2.0, "C6–O7": 1.19, "Ru1–Cl9": 2.69, "Cl8–Zn10": 2.51}, "bader_charge_e": -0.91, "bader_charges_e": {"Ru1": 0.58, "C2": 0.94, "O3": -1.09, "C4": 0.73, "O5": -1.1, "C6": 0.73, "O7": -1.1, "Cl8": -0.5, "Cl9": -0.45, "Zn10": 0.36}, "work_function_eV": {"clean": 5.29, "with_it": 5.42}, "d_band_centre_of_the_bonded_atoms_when_clean_eV": -1.46, "largest_move_of_a_slab_atom_Å": 0.08, "wavenumbers_cm-1": "26i 36 39 45 58 60 64 82 88 105 119 131 144 165 188 192 203 213 331 357 389 397 401 428 433 452 506 1733 1747 1991"}}, "notes": ["Whatever has over nine atoms other than H is in a wider cell than the rest. Each energy is taken against its own cell's clean slab."], "notes_on_the_results": {"doubts": ["RuCl(CO)3* has a ligand that touches its Ru only by another atom than the usual C, which is 2.65 Å away."]}, "run_times": ["a search for a fragment's poses with the learned potential PET-MAD (109 atoms): 1,861 s on 16 vCPUs (AMD EPYC).", "a search for a step's saddles with the learned potential PET-MAD (110 atoms): 2,170 s on 16 vCPUs (AMD EPYC).", "rev-vdW-DF2 search for a saddle and its ends in our DFT code, with the learned potential PET-MAD choosing the steps, 2 runs (110 atoms): 3,488 to 4,011 s each on 16 vCPUs (AMD EPYC, Intel Xeon).", "rev-vdW-DF2 relaxation of a slab in our DFT code (100 atoms): 82 s on 16 vCPUs (AMD EPYC).", "rev-vdW-DF2 single point on a slab in our DFT code, with a search for lower electronic states, 3 runs (100 to 110 atoms): 47 to 3,485 s each on 16 vCPUs (AMD EPYC, Intel Xeon).", "r²SCAN+rVV10 single point on a slab in our DFT code, with a search for lower electronic states, 2 runs (100 to 110 atoms): 266 to 371 s each on 16 vCPUs (AMD EPYC).", "optB88-vdW single point on a slab in our DFT code, with a search for lower electronic states, 2 runs (100 to 110 atoms): 78 to 143 s each on 16 vCPUs (AMD EPYC).", "RPBE single point on a slab in our DFT code, with a search for lower electronic states, 2 runs (100 to 110 atoms): 54 to 344 s each on 16 vCPUs (AMD EPYC, Intel Xeon).", "searches for saddles and their ends with a learned potential, and not DFT (110 atoms): 34 s on one shared H100.", "rev-vdW-DF2 force constants of an adsorbate by finite differences in our DFT code, 2 runs (110 atoms): 1,158 to 2,826 s each on 16 vCPUs (AMD EPYC, Intel Xeon)."]}